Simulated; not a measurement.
{"title": "SnCl₄(g) → SnCl₃* + Cl*, at the two atoms of one dimer (bare Si and bare Si) on otherwise Cl-covered Si(001)-2×1", "sort": "dissociative adsorption", "process": "epitaxy on Si from the vapour, or its doping, pretreatment or contamination", "equation": "SnCl₄(g) → SnCl₃* + Cl*", "surface": "Cl-covered Si(001)-2×1: rows of dimers, eight to a cell. Each dangling bond bears Cl, except at the reacting site. The site is the two atoms of one dimer (Si and Si), which are bare. What it costs to uncover a site isn't counted. In the equation, * marks a group on the surface.", "molecules": ["tin tetrachloride"], "series": [{"series": "dissociative adsorption, as the cover of the other sites changes (reaction: SnCl₄(g) → SnCl₃* + Cl*; crystal: Si; face: (001)-2×1; at the two atoms of one dimer (bare Si and bare Si))", "what_changes": "the cover of the other sites", "here": "Cl"}, {"series": "dissociative adsorption, as the reaction changes (crystal: Si; face: (001)-2×1; cover of the other sites: Cl; at the two atoms of one dimer (bare Si and bare Si))", "what_changes": "the reaction", "here": "SnCl₄(g) → SnCl₃* + Cl*"}, {"series": "dissociative adsorption, as the crystal changes (reaction: SnCl₄(g) → SnCl₃* + Cl*; face: (001)-2×1; cover of the other sites: Cl; site: the two atoms of one dimer)", "what_changes": "the crystal", "here": "Si, at the two atoms of one dimer (bare Si and bare Si)"}], "method": {"slab": "The slab has 7 atomic layers, and was built at the bulk's r²SCAN+rVV10 lattice constants. Its lowest two layers are held, as is the underside's ending of H. The top's reconstruction and cover were chosen, and weren't tested against others. For this record DFT relaxed all but the 64 held atoms of the slab's 158 (Si₁₁₂H₃₂Cl₁₄), in a periodic cell of 15.37 by 15.37 Å at 90° (2.36 nm²) that is 30 Å high. Any DFT that went into making the slab beforehand, as for its lattice constants, was done in our DFT code, another plane-wave PAW code.", "dft": "Plane-wave PAW DFT in VASP 6.6.1, with a cutoff of 500 eV, the single k-point (0.25, 0.25), Gaussian smearing of 0.02 eV and a dipole correction. Each gas is one molecule in a box, at the same cutoff. The PAW datasets are VASP's Cl_h, H_GW, Si and Sn_d, whose projectors are applied in real space on slabs. Structures were converged on r²SCAN+rVV10's own forces, to 0.03 eV/Å unless a doubt says otherwise, by our optimiser, in which a learned potential only chooses the next point. Each energy is then a single point from a fresh start, with its total moment held at a whole number. Where a closed shell on a slab had orbitals that polarise easily, or a narrow gap, a start with opposed moments was tried too, and a triplet if that won, if the gap was narrow or, in r²SCAN+rVV10, if one atom had filled and empty levels close together. A molecule with a small gap was tried at other total moments. Other methods began from r²SCAN+rVV10's moments, and on a slab kept an open shell's total. The lowest state is given, and that search can miss a lower one. The values in HSE06-D3(BJ), rev-vdW-DF2 and RPBE are such single points on r²SCAN+rVV10's structures, and not those methods' own minima or saddles. RPBE has no dispersion term, so can put a state that dispersion binds, as it does a large adsorbed molecule, far too high. Short launches in RPBE start each run, seed its spins, and print the charges of r²SCAN+rVV10's orbitals, which they then hold still. Their energies and forces, of which VASP can warn, aren't used.", "search": "Paths were searched with the potential PET-MAD (PET-MAD-S 1.6, learned from r²SCAN without spin), with D3(BJ) added. From 2 choices of reacting atoms it relaxed 98 poses with the bonds half made, tried to climb from 5 of them to saddles, and drove the bonds from 10 other starts, and found 3 paths, repeats included. A path, or another reaction altogether, may exist.", "zero_point_terms": "They are harmonic, from the vibrations of 11 atoms at and around the reacting bonds, with all the others held. Each is for r²SCAN+rVV10's own states, and needn't suit a method whose value is between others. DFT's are from central differences of 0.03 Å, which soften the turning of an X–H, so that a free H₂'s or HF's reads up to about 200i cm⁻¹. "}, "known_errors": ["This sort of step missed our check against measurements. Against 3 measured activation energies of hydrides' and HCl's sticking on Si(001) and Ge(001), with zero-point terms added and the lowest of our mechanisms for each, r²SCAN+rVV10 was off by 0.33 eV on average (98% of their mean size), and too low in each. On the same structures the error was 0.26 eV (77%) in HSE06-D3(BJ), 0.21 eV (62%) in rev-vdW-DF2, 0.19 eV (57%) in RPBE. An apparent activation energy of sticking is only a rough measure of the saddle's energy from the gas. These checks, and any counts of repeated searches, are from calculations in our DFT code, another code. On our DFT code's structures for 81 cases, VASP's barriers and energies differed from that code's by a mean 0.016 eV in r²SCAN+rVV10 (1.4% of their mean size), by 0.009 eV or less in HSE06-D3(BJ) and RPBE (under 1%), and by 0.031 eV in rev-vdW-DF2 (3%). In the 38 quickest of 64 cases that were repeated whole, r²SCAN+rVV10's values differed by a median 0.013 eV (1%). But three of those searches ended with another path or site, and had values up to fourfold, or 1.5 eV, apart.", "In 94 random steps of this kind, a second search with two to four times the tries found a path more than 0.1 eV lower, or one with no barrier, in 6, where barriers averaged 1.0 eV. Six slower ones hadn't ended, and neither search can find a mechanism that wasn't among its routes.", "In our DFT code, a finer k-mesh moved barriers and reaction energies by under 0.01 eV on average (under 1%), and by 0.17 eV at most.", "Energies are electronic ones, extrapolated to no smearing, with no zero-point, thermal or entropy terms and no spin–orbit coupling. They hold for this slab and coverage, and the slab's size wasn't varied for this case."], "doubts": ["Some of these results are doubtful; see the notes after them."], "reacting_bonds": {"where_the_product's_search_began": "SnCl₃ goes to a surface Si atom and Cl to the other", "bonds_to_form": ["Sn159–Si12", "Cl160–Si11"], "bonds_to_break": ["Sn159–Cl160"]}, "outcome": "No path for this step was found, so the barrier is unknown. One search ended thus: “The search hadn't ended after 110 DFT calculations.” The product is the lowest that a separate search with the potential found, relaxed by DFT.", "values": [{"quantity": "barrier", "definition": "No path was found.", "eV": null}, {"quantity": "adsorption energy", "definition": "The energy of the adsorbed complex less that of the reactants apart. It's negative where the gas binds, before it reacts. Only places near the reacting sites were searched.", "eV": {"r²SCAN+rVV10": -0.62, "HSE06-D3(BJ)": -0.77, "rev-vdW-DF2": -0.67, "RPBE": 0.29}, "agreement": "The slab's 3 methods with dispersion agree on the sign, and span 0.15 eV, or 24% of r²SCAN+rVV10's value. RPBE, without dispersion, has the opposite sign to r²SCAN+rVV10.", "zero_point_term_to_add_eV": {"r²SCAN+rVV10": 0.01}}, {"quantity": "reaction energy", "definition": "The energy of the surface after the step less that of the reactants apart. It's negative where the step releases energy.", "eV": {"r²SCAN+rVV10": -2.77, "HSE06-D3(BJ)": -2.95, "rev-vdW-DF2": -2.6, "RPBE": -1.31}, "agreement": "The slab's 3 methods with dispersion agree on the sign, and span 0.35 eV, or 13% of r²SCAN+rVV10's value. RPBE, without dispersion, has the same sign as r²SCAN+rVV10.", "zero_point_term_to_add_eV": {"r²SCAN+rVV10": 0.04}}], "notes": ["HSE06-D3(BJ)'s exact exchange is on VASP's coarser grid (PRECFOCK = Fast). "], "states": {"about": "All of these are r²SCAN+rVV10's, unless a key names another method. An atom's number is its place in the cell, and a bonded neighbour is any atom within about 1.3 times the sum of the covalent radii, which at a saddle can be a mere contact. Energies count from the surface before the step, with any arriving gas far away. A slab's gap and edges are those of the whole thin slab at its k-points, surface states and underside included, so they aren't the material's own. Those points omit Γ, so they can overstate even the slab's gap, and serve only to compare states. Where a molecule has no bound empty level, its LUMO is a state of its box. The dipole is the whole cell's, and is positive where its positive end is on top. Bader's charges are left out where their basins were doubtful, and on a slab with covalent bonds between like atoms, where their signs can mislead. Hirshfeld's are on another scale, and are usually several times smaller. ", "in_order": [{"state": "the surface before the step", "is": "a minimum", "bonded_neighbours_Å": {"Si11": "Si12 2.30, Si27 2.38, Si23 2.38", "Si12": "Si11 2.30, Si28 2.33, Si24 2.33"}, "hirshfeld_charges_e": {"Si11": -0.05, "Si12": 0.11}, "gap_eV": {"r²SCAN+rVV10": 1.16, "HSE06-D3(BJ)": 1.56}, "band_edges_from_the_vacuum_eV": {"r²SCAN+rVV10": {"highest_filled": -6.07, "lowest_empty": -4.9}, "HSE06-D3(BJ)": {"highest_filled": -6.32, "lowest_empty": -4.76}}, "dipole_e_Å": -1.1}, {"state": "the arriving gas", "is": "a molecule of SnCl₄", "lengths_Å": {"Sn159–Cl160": 2.3}, "bonded_neighbours_Å": {"Sn159": "Cl160 2.30, Cl161 2.30, Cl163 2.30, Cl162 2.30", "Cl160": "Sn159 2.30"}, "hirshfeld_charges_e": {"Sn159": 0.56, "Cl160": -0.14}, "homo_lumo_gap_eV": {"r²SCAN+rVV10": 4.76, "HSE06-D3(BJ)": 5.73}}, {"state": "the adsorbed complex", "is": "a minimum off the path, the lowest that was found with the gas whole, which may lie at another site", "energy_eV": -0.62, "lengths_Å": {"Sn159–Cl160": 2.28, "Cl162–Si12": 2.47, "Cl162–Si28": 3.51}, "bonded_neighbours_Å": {"Si12": "Si24 2.34, Si28 2.35, Si11 2.37, Cl162 2.47", "Si28": "Si12 2.35, Si16 2.35, Si43 2.36, Si44 2.37", "Sn159": "Cl160 2.28, Cl161 2.29, Cl163 2.29, Cl162 2.40", "Cl160": "Sn159 2.28", "Cl162": "Sn159 2.40, Si12 2.47"}, "hirshfeld_charges_e": {"Si12": 0.08, "Si28": -0.02, "Sn159": 0.57, "Cl160": -0.09, "Cl162": -0.02}, "gap_eV": {"r²SCAN+rVV10": 0.91, "HSE06-D3(BJ)": 1.39}, "dipole_e_Å": -0.67, "other_bonds_since_the_reactants": "Si12–Cl162 formed"}, {"state": "the surface after the step", "is": "a minimum", "energy_eV": -2.77, "lengths_Å": {"Sn159–Si12": 2.65, "Cl160–Si11": 2.06, "Sn159–Cl160": 3.69}, "bonded_neighbours_Å": {"Si11": "Cl160 2.06, Si23 2.34, Si27 2.35, Si12 2.43", "Si12": "Si28 2.38, Si24 2.39, Si11 2.43, Sn159 2.65", "Sn159": "Cl163 2.32, Cl162 2.33, Cl161 2.33, Si12 2.65", "Cl160": "Si11 2.06"}, "hirshfeld_charges_e": {"Si11": 0.1, "Si12": 0.01, "Sn159": 0.41, "Cl160": -0.07}, "gap_eV": {"r²SCAN+rVV10": 1.84, "HSE06-D3(BJ)": 2.28}, "band_edges_from_the_vacuum_eV": {"r²SCAN+rVV10": {"highest_filled": -6.64, "lowest_empty": -4.81}, "HSE06-D3(BJ)": {"highest_filled": -6.96, "lowest_empty": -4.67}}, "dipole_e_Å": -1.53}]}, "structures": {"about": "Positions in Å of the reacting groups and the atoms that hold them, with the vacuum along +z. The slab is periodic in its plane, so two bonded atoms may be printed a cell apart. The minima and saddles are r²SCAN+rVV10's.", "the surface before the step": "Si11 8.25 7.69 15.21; Si12 10.45 7.69 14.54; Si23 7.80 5.82 13.80; Si24 11.43 5.73 13.76; Si27 7.80 9.55 13.80; Si28 11.43 9.65 13.76", "the surface after the step": "Si11 8.31 7.68 14.93; Si12 10.73 7.71 15.07; Si23 7.78 5.74 13.73; Si24 11.43 5.79 13.83; Si27 7.77 9.64 13.75; Si28 11.41 9.61 13.81; Sn159 10.92 7.86 17.72; Cl160 7.36 7.61 16.76; Cl161 9.58 9.56 18.59; Cl162 10.02 5.99 18.77; Cl163 12.92 8.26 18.83"}, "notes_on_the_results": {"doubts": ["One of the potential's lowest adsorbed complexes reacted as DFT relaxed it, by this step or another, so there may be a way with no barrier, or a deeper well before the saddle."]}, "run_times": ["relaxations with the learned potential PET-MAD and D3(BJ) (158 atoms): 81 s on 8 vCPUs (AMD EPYC).", "search for the step's paths with the learned potential PET-MAD and D3(BJ) (163 atoms): 4,965 s on 16 vCPUs (AMD EPYC).", "r²SCAN+rVV10 relaxation in VASP, with the learned potential PET-MAD choosing the steps, 4 runs (158 to 163 atoms): 1,077 to 7,723 s each on 32 vCPUs (AMD EPYC, Intel Xeon).", "r²SCAN+rVV10 single point in VASP, after a rough start in RPBE, 4 runs (158 to 163 atoms): 443 to 1,389 s each on 32 vCPUs (AMD EPYC, Intel Xeon).", "r²SCAN+rVV10 relaxation of a molecule in VASP, with the learned potential PET-MAD choosing the steps (5 atoms): 144 s on 8 vCPUs (Intel Xeon).", "r²SCAN+rVV10 single point of a molecule in VASP, after a rough start in RPBE (5 atoms): 157 s on 8 vCPUs (AMD EPYC).", "r²SCAN+rVV10 search for saddles and their ends in VASP, with the learned potential PET-MAD choosing the steps (163 atoms): 86,715 s on 32 vCPUs (AMD EPYC).", "search for the lowest product with the learned potential PET-MAD and D3(BJ) (163 atoms): 336 s on 16 vCPUs (AMD EPYC).", "rev-vdW-DF2 single point of a molecule in VASP, after a rough start in RPBE (5 atoms): 47 s on 8 vCPUs (AMD EPYC).", "RPBE single point of a molecule in VASP, after a rough start in RPBE (5 atoms): 33 s on 8 vCPUs (AMD EPYC).", "HSE06-D3(BJ) single point of a molecule in VASP, after a rough start in RPBE (5 atoms): 40 s on 8 vCPUs (AMD EPYC).", "rev-vdW-DF2 single point in VASP, after a rough start in RPBE, 3 runs (158 to 163 atoms): 653 to 1,229 s each on 16 vCPUs (AMD EPYC, Intel Xeon).", "RPBE single point in VASP, after a rough start in RPBE, 3 runs (158 to 163 atoms): 403 to 770 s each on 16 vCPUs (AMD EPYC, Intel Xeon).", "HSE06-D3(BJ) single point in VASP, after a rough start in RPBE, 3 runs (158 to 163 atoms): 2,381 to 10,494 s each on 32 vCPUs (AMD EPYC).", "r²SCAN+rVV10 force constants by finite differences in VASP, 3 runs (158 to 163 atoms): 7,302 to 22,224 s each on 32 vCPUs (AMD EPYC, Intel Xeon).", "r²SCAN+rVV10 force constants by finite differences in VASP (5 atoms): 806 s on 8 vCPUs (AMD EPYC)."]}